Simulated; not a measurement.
{"formula": "Fr2VS2", "space_group": "Ibam", "property": "band gap", "method": {"name": "HSE06, without phonons or spin–orbit coupling, but for the values that name the coupling", "program": "dft", "known_error": "In our tests on 44 magnetic insulators of 3d metals, HSE06 missed the measured gap, mostly an edge of absorption, by 0.7 eV on average, and was usually too wide."}, "notes": ["Whether the gap is direct is judged in the zone of the magnetic cell, which is twice as large as the crystal's primitive cell and folds its bands.", "HSE06 can open a false gap in a magnetic chalcogenide, pnictide or intermetallic compound of V, Cr, Fe, Co or Ni that is really a metal, or make a real gap far too wide: in one of our tests three times the measured one.", "That is with the moments along c, and is only an estimate, since a magnet's band edges may be other states in the two methods.", "The remaining notes are on the crystal's structure and ground state.", "Nearly all the compounds of Fr from which the hull is built are copies of like elements' compounds, so a missing competing phase is likelier than usual.", "r²SCAN+rVV10 can choose the wrong magnetic order, or give one to a crystal that really has none."], "values": {"band_gap_eV": 1.42, "gap_type": "direct", "least_direct_gap_eV": 1.42, "band_gap_with_spin_orbit_eV": 1.43}, "structure": {"cell": {"a": 7.368, "b": 14.013, "c": 6.448}, "sites": [["Fr", "8j", 0.1594, 0.347, 0], ["V", "4a", 0, 0, 0.25], ["S", "8j", 0.1685, 0.0907, 0]], "relaxed_in": "r²SCAN+rVV10", "starting_structure": "a guess, made by putting other elements into another crystal's structure, with its cell estimated from like compounds, by learned potentials and a fit to DFT's volumes"}, "ground_state": {"method": "r²SCAN+rVV10", "program": "dft", "energy_above_hull_meV_per_atom": 88, "band_gap_eV": 0.58, "band_gap_with_spin_orbit_eV": 0.59, "magnetic_order": "antiferromagnetic"}, "notes_on_the_results": {"notes": ["The gap with spin–orbit coupling is HSE06's, plus the 0.01 eV that the coupling adds to the gap in r²SCAN+rVV10 on this structure."]}, "run_times": {"this_property": ["HSE06 single point with band energies (20 atoms, 9 k-points, bands at 3 k-points, spin-polarised): 69 s on 32 vCPUs (Intel Xeon)."]}}